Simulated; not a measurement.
{"formula": "Mn2VGa", "space_group": "Fm-3m", "property": "relaxed structure and ground state", "method": {"name": "PBE+D3", "program": "dft", "in_general": "The crystal is relaxed with density functional theory in a plane-wave PAW code, using PBE+D3, with spin. That is PBE, a GGA functional, with the D3(BJ) correction for dispersion forces. DFT starts from a learned potential's guess (PET-MAD or PET-OMat) where that lies near the starting structure, and from the starting structure too where the guess goes far. A few collinear magnetic orders are tried wherever a moment survives, and the relaxation keeps the starting symmetry unless such an order lowers it. All this is at 0 K, for perfectly ordered crystals, without zero-point energy, spin–orbit coupling or a Hubbard U."}, "structure": {"cell": {"a": 5.753}, "sites": [["Mn", "8c", 0.25, 0.25, 0.25], ["V", "4a", 0, 0, 0], ["Ga", "4b", 0.5, 0.5, 0.5]], "relaxed_in": "PBE+D3", "starting_structure": "a calculated one from the Materials Project", "before_relaxation": {"space_group": "Fm-3m", "cell": {"a": 6.058}, "sites": [["Mn", "8c", 0.25, 0.25, 0.25], ["V", "4a", 0, 0, 0], ["Ga", "4b", 0.5, 0.5, 0.5]]}}, "values": {"volume_Å3_per_atom": 11.9, "density_g_per_cm3": 8.04, "formation_energy_eV_per_atom": -0.27, "band_gap_eV": 0.0, "magnetic_order": "ferrimagnetic", "net_spin_moment_μB_per_formula_unit": 1.96, "largest_atomic_spin_moment_μB": 1.33}, "notes_on_the_results": {"notes": ["Relaxed Mn₂VGa: space group Fm-3m, 4 atoms in the primitive cell, 11.90 Å³ per atom, 8.04 g/cm³", "Neighbours: Mn has 4 Ga at 2.49 Å, 4 V at 2.49 Å and 6 Mn at 2.88 Å. V has 8 Mn at 2.49 Å and 6 Ga at 2.88 Å. Ga has 8 Mn at 2.49 Å and 6 V at 2.88 Å.", "Formation energy: −0.270 eV per atom, from antiferromagnetic γ-Mn (space group I4/mmm, not its usual form), bcc V (space group Im-3m) and α-Ga (space group Cmce).", "Magnetism: ferrimagnetic, with a net moment of 1.96 μB per formula unit (μ₀M = 0.479 T). Spins are opposed in all of the Mn–V pairs at 2.49 Å and in none of the Mn–Mn pairs at 2.88 Å. The moments within atomic spheres, whose radii are about 0.4 of each atom's shortest bond and so grow with it, are Mn 1.33, V −0.69 μB.", "This is the lowest state found from 14 collinear starts. On the structure relaxed from parallel spins, rougher runs with fewer k-points give the states these energies in meV per Mn or V atom, by the share of pairs that are opposed: this order (all of Mn–V at 2.49 Å and none of Mn–Mn at 2.88 Å), 0; 3/4 of Mn–V at 2.49 Å and half of Mn–Mn at 2.88 Å (0.2 μB on V), +46; 2/3 of Mn–Mn at 2.88 Å (1.0 μB on Mn and no moment on V), +52. Some spins of a parallel start turned over by themselves, so there is no relaxed parallel state to compare with. The list leaves out the state without moments, which lies at +74.", "Band gap (PBE+D3): none, so it is a metal. The density of states at the Fermi level, averaged over about 0.1 eV, is 0.79 per eV per atom. Its spin polarisation is 92%, in favour of the minority spin."]}, "run_times": {"this_calculation": ["PBE+D3 single point, 6 runs (spin-polarised): from 3 s (4 atoms, 6×6×6 k-mesh) to 27 s (8 atoms, 432 k-points, light settings) on 4 vCPUs, summing to 96 s.", "PBE+D3 single point (8 atoms, 432 k-points, spin-polarised, light settings): 12 s on 16 vCPUs (AMD EPYC).", "PBE+D3 relaxation, 3 runs (spin-polarised): from 8 s (4 atoms, 9×9×9 k-mesh, 5 steps) to 20 s (4 atoms, 16×16×16 k-mesh, 4 steps) on 4 vCPUs (Intel Xeon), summing to 45 s.", "PBE+D3 single point, 12 runs: from 4 s (4 atoms, 9×9×9 k-mesh, light settings) to 31 s (8 atoms, 432 k-points, spin-polarised, light settings) on 4 vCPUs, summing to 2.2 min.", "PBE+D3 single point with band energies (4 atoms, 16×16×16 k-mesh, bands at 145 k-points, spin-polarised): 12 s on 4 vCPUs (AMD EPYC).", "s-dftd3, D3 dispersion energies at several volumes (4 atoms): 1 s on 4 vCPUs (Intel Xeon).", "Together these used 22 vCPU-minutes."]}}